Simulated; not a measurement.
{"formula": "Ag3Bi8S13", "space_group": "C2/m", "property": "plasma frequency and Fermi velocity", "method": {"name": "r²SCAN+rVV10", "program": "The DFT code and BoltzTraP2 26.3.1", "known_error": "In our tests on 28 metals, its plasma frequencies missed the measured ones by 13% in the median and were mostly too high, most of all in the magnets Fe and FeSn, at 1.7 and 2.6 times the measured."}, "notes": ["BoltzTraP2 interpolated the bands from 792 irreducible k-points. The sums over the Fermi surface are at 300 K, without spin–orbit coupling. The plasma frequency is Drude's, unscreened. All electrons are taken to have one mean free path λ, which isn't calculated. Correlations that make electrons heavier are left out."], "values": {"plasma_frequency_eV": 1.64, "rms_fermi_velocity_1e5_m_per_s": 4.04, "resistivity_times_mean_free_path_1e-16_ohm_m2": 85.0, "lowest_plasma_frequency_eV": 0.37, "highest_plasma_frequency_eV": 2.64, "resistivity_times_mean_free_path_along_best_axis_1e-16_ohm_m2": 37.3, "resistivity_times_mean_free_path_along_worst_axis_1e-16_ohm_m2": 861}, "structure": {"cell": {"a": 13.013, "b": 4.14, "c": 21.453, "beta": 93.75}, "sites": [["Ag", "2a", 0, 0, 0], ["Ag", "4i", 0.4131, 0, 0.6261], ["Bi", "4i", 0.0321, 0, 0.2146], ["Bi", "4i", 0.1386, 0, 0.5405], ["Bi", "4i", 0.2549, 0, 0.9175], ["Bi", "4i", 0.3104, 0, 0.2961], ["S", "2d", 0, 0.5, 0.5], ["S", "4i", 0.0535, 0, 0.6564], ["S", "4i", 0.103, 0, 0.1036], ["S", "4i", 0.2219, 0, 0.4222], ["S", "4i", 0.3291, 0, 0.7374], ["S", "4i", 0.357, 0, 0.0262], ["S", "4i", 0.3933, 0, 0.1859]], "relaxed_in": "r²SCAN+rVV10", "starting_structure": "a calculated one from the Materials Project"}, "ground_state": {"method": "r²SCAN+rVV10", "program": "dft", "energy_above_hull_meV_per_atom": 38, "magnetic_order": "none"}, "notes_on_the_results": {"notes": ["The plasma frequency is 2.64 eV along b, 0.98 at 3° from the normal to the bc plane and 0.37 at 3° from c, with a root mean square of 1.64. On their own k-mesh, these sums have 0.15 states per eV and atom at the Fermi level.", "The resistivity times λ is 37.3 × 10⁻¹⁶ Ω m² along b, 137 at 3° from the normal to the bc plane and 861 at 3° from c, with a harmonic mean of 85.0.", "The remaining notes are on the crystal's structure and ground state.", "The ground state's Fermi level lies about 0.6 eV above a gap of about 0.5 eV, with 1 electron between them for every 24 atoms."]}, "run_times": {"this_property": ["r²SCAN+rVV10 single point with band energies, 7 runs (24 atoms, 80 k-points): from 28 s (bands at 43 k-points) to 2.6 min (bands at 792 k-points) on 16 vCPUs, summing to 9.3 min.", "BoltzTraP2, band interpolation and Boltzmann transport, 4 runs (24 atoms, 7 bands): from 3 s (43 irreducible k-points) to 6 s (792 irreducible k-points) on 4 vCPUs (AMD EPYC), summing to 16 s.", "Together these used 2.5 vCPU-hours."]}}